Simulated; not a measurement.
{"formula": "CuCo(PO4)2", "space_group": "P2_1/m", "property": "infrared spectrum", "method": {"name": "r²SCAN+U (U = 2.3 eV on Co), from the harmonic vibrations at Γ and the Born charges, with those charges from Berry phases, and with the electronic permittivity in HSE06", "program": "dft", "known_error": "In our tests of r²SCAN on 200 measured infrared and Raman lines of 41 crystals, half of the frequencies were within 1.6% and nine in ten within 7%, soft ones worst, but no intensity was compared with a measurement; none of those tests was on a magnet."}, "notes": ["In our tests HSE06's electronic permittivity was 5% below the measured one in MnO, and 7 to 25% below PBEsol+U's in four oxides.", "By symmetry, the optical modes are 22Ag + 14Bg, seen in Raman spectra alone; and 13Au + 20Bu, seen in infrared spectra alone.", "Only a few kinds of bond are examined in naming a mode's motion, so it may also stretch others.", "The magnetic order has less symmetry than the atoms, and the modes are averaged over its domains, so any splitting that it causes is left out.", "The lines are at their harmonic, transverse frequencies. Stability away from Γ wasn't calculated. Intensities are areas, averaged over directions and for a mole of the formula as it's written. A relative one has the largest as 100, and is null where symmetry forbids the line. Brackets give the direction of the field that is absorbed. Only the main shares of the kinetic energy are given.", "The remaining notes are on the crystal's structure and ground state.", "r²SCAN binds monovalent Cu in oxides too weakly against divalent Cu and the metal, by about 0.1 eV for each Cu atom in our test against measurement. So it makes Cu₂O unstable against CuO and Cu, though the real one is stable.", "In our tests on oxides, the gap in r²SCAN with a U missed measured ones by 0.5 eV on average, and was about as often too wide as too narrow.", "r²SCAN+U can choose the wrong magnetic order, or give one to a crystal that really has none."], "structure": {"cell": {"a": 4.891, "b": 5.855, "c": 10.018, "beta": 95.84}, "sites": [["Cu", "2e", 0.1442, 0.25, 0.1925], ["Co", "2e", 0.4416, 0.25, 0.7055], ["P", "2e", 0.6059, 0.25, 0.4005], ["P", "2e", 0.9538, 0.25, 0.8917], ["O", "2e", 0.2533, 0.25, 0.8732], ["O", "2e", 0.2889, 0.25, 0.3652], ["O", "2e", 0.6562, 0.25, 0.552], ["O", "2e", 0.9056, 0.25, 0.041], ["O", "4f", 0.2233, 0.5554, 0.1816], ["O", "4f", 0.2716, 0.5369, 0.6623]], "relaxed_in": "r²SCAN+U (U = 2.3 eV on Co)", "starting_structure": "a calculated one from the Alexandria database"}, "values": {"infrared_active_lines": 33, "strongest_line_cm-1": 882, "its_intensity_km_per_mol": 3391, "total_intensity_km_per_mol": 13565, "highest_polar_longitudinal_frequency_cm-1": 1209, "lines": [{"frequency_cm-1": 60, "symmetry": "Ag", "relative_intensity": null, "raman_active": true, "kinetic_energy": "O 45%, Co 21%, Cu 19%"}, {"frequency_cm-1": 92, "symmetry": "Bg", "relative_intensity": null, "raman_active": true, "kinetic_energy": "O 54%, Co 28%"}, {"frequency_cm-1": 99, "symmetry": "Au (∥ b)", "relative_intensity": 0, "raman_active": false, "kinetic_energy": "O 43%, Co 23%, Cu 18%"}, {"frequency_cm-1": 111, "symmetry": "Bg", "relative_intensity": null, "raman_active": true, "kinetic_energy": "O 80%", "motion": "turns PO₄ groups"}, {"frequency_cm-1": 128, "symmetry": "Bu (⊥ b)", "relative_intensity": 0, "raman_active": false, "kinetic_energy": "O 39%, Cu 38%"}, {"frequency_cm-1": 131, "symmetry": "Ag", "relative_intensity": null, "raman_active": true, "kinetic_energy": "Cu 46%, O 26%"}, {"frequency_cm-1": 137, "symmetry": "Bg", "relative_intensity": null, "raman_active": true, "kinetic_energy": "O 76%, P 15%"}, {"frequency_cm-1": 163, "symmetry": "Au (∥ b)", "relative_intensity": 0, "raman_active": false, "kinetic_energy": "O 95%", "motion": "turns PO₄ groups"}, {"frequency_cm-1": 164, "symmetry": "Bu (⊥ b)", "relative_intensity": 0, "raman_active": false, "kinetic_energy": "O 51%, P 25%, Cu 23%", "motion": "shifts PO₄ groups"}, {"frequency_cm-1": 164, "symmetry": "Bg", "relative_intensity": null, "raman_active": true, "kinetic_energy": "O 53%, Cu 24%"}, {"frequency_cm-1": 175, "symmetry": "Bu (⊥ b)", "relative_intensity": 1, "raman_active": false, "kinetic_energy": "O 37%, Cu 31%, Co 30%"}, {"frequency_cm-1": 178, "symmetry": "Ag", "relative_intensity": null, "raman_active": true, "kinetic_energy": "O 38%, Cu 30%, Co 20%"}, {"frequency_cm-1": 180, "symmetry": "Ag", "relative_intensity": null, "raman_active": true, "kinetic_energy": "Co 38%, O 34%, Cu 20%"}, {"frequency_cm-1": 207, "symmetry": "Ag", "relative_intensity": null, "raman_active": true, "kinetic_energy": "O 59%, P 27%", "motion": "shifts PO₄ groups"}, {"frequency_cm-1": 218, "symmetry": "Bg", "relative_intensity": null, "raman_active": true, "kinetic_energy": "O 81%, P 16%"}, {"frequency_cm-1": 221, "symmetry": "Ag", "relative_intensity": null, "raman_active": true, "kinetic_energy": "O 35%, Co 33%, P 19%"}, {"frequency_cm-1": 222, "symmetry": "Au (∥ b)", "relative_intensity": 0, "raman_active": false, "kinetic_energy": "O 97%", "motion": "turns PO₄ groups"}, {"frequency_cm-1": 231, "symmetry": "Bu (⊥ b)", "relative_intensity": 2, "raman_active": false, "kinetic_energy": "Co 49%, O 34%"}, {"frequency_cm-1": 241, "symmetry": "Au (∥ b)", "relative_intensity": 0, "raman_active": false, "kinetic_energy": "O 81%, Co 15%"}, {"frequency_cm-1": 269, "symmetry": "Au (∥ b)", "relative_intensity": 9, "raman_active": false, "kinetic_energy": "O 73%"}, {"frequency_cm-1": 269, "symmetry": "Bg", "relative_intensity": null, "raman_active": true, "kinetic_energy": "O 71%, Co 17%"}, {"frequency_cm-1": 272, "symmetry": "Ag", "relative_intensity": null, "raman_active": true, "kinetic_energy": "O 60%, Cu 23%"}, {"frequency_cm-1": 275, "symmetry": "Bu (⊥ b)", "relative_intensity": 3, "raman_active": false, "kinetic_energy": "O 65%, P 27%", "motion": "shifts PO₄ groups"}, {"frequency_cm-1": 292, "symmetry": "Ag", "relative_intensity": null, "raman_active": true, "kinetic_energy": "O 48%, Co 31%, P 20%"}, {"frequency_cm-1": 303, "symmetry": "Au (∥ b)", "relative_intensity": 5, "raman_active": false, "kinetic_energy": "O 93%", "motion": "bends PO₄ groups"}, {"frequency_cm-1": 312, "symmetry": "Bu (⊥ b)", "relative_intensity": 16, "raman_active": false, "kinetic_energy": "Co 48%, O 40%"}, {"frequency_cm-1": 323, "symmetry": "Bg", "relative_intensity": null, "raman_active": true, "kinetic_energy": "O 98%", "motion": "bends PO₄ groups"}, {"frequency_cm-1": 327, "symmetry": "Bu (⊥ b)", "relative_intensity": 1, "raman_active": false, "kinetic_energy": "O 87%", "motion": "turns PO₄ groups"}, {"frequency_cm-1": 333, "symmetry": "Ag", "relative_intensity": null, "raman_active": true, "kinetic_energy": "O 84%", "motion": "turns PO₄ groups"}, {"frequency_cm-1": 349, "symmetry": "Au (∥ b)", "relative_intensity": 9, "raman_active": false, "kinetic_energy": "O 85%"}, {"frequency_cm-1": 357, "symmetry": "Bg", "relative_intensity": null, "raman_active": true, "kinetic_energy": "O 88%"}, {"frequency_cm-1": 370, "symmetry": "Ag", "relative_intensity": null, "raman_active": true, "kinetic_energy": "O 61%, Cu 16%"}, {"frequency_cm-1": 401, "symmetry": "Bu (⊥ b)", "relative_intensity": 2, "raman_active": false, "kinetic_energy": "O 54%, Cu 31%"}, {"frequency_cm-1": 430, "symmetry": "Bg", "relative_intensity": null, "raman_active": true, "kinetic_energy": "O 91%", "motion": "bends PO₄ groups"}, {"frequency_cm-1": 434, "symmetry": "Au (∥ b)", "relative_intensity": 5, "raman_active": false, "kinetic_energy": "O 96%", "motion": "bends PO₄ groups"}, {"frequency_cm-1": 494, "symmetry": "Au (∥ b)", "relative_intensity": 6, "raman_active": false, "kinetic_energy": "O 55%, P 39%", "motion": "bends PO₄ groups"}, {"frequency_cm-1": 494, "symmetry": "Bg", "relative_intensity": null, "raman_active": true, "kinetic_energy": "O 48%, Cu 38%", "motion": "stretches Cu–O"}, {"frequency_cm-1": 497, "symmetry": "Ag", "relative_intensity": null, "raman_active": true, "kinetic_energy": "O 88%", "motion": "bends PO₄ groups"}, {"frequency_cm-1": 499, "symmetry": "Au (∥ b)", "relative_intensity": 11, "raman_active": false, "kinetic_energy": "O 64%, P 16%", "motion": "stretches Co–O and Cu–O"}, {"frequency_cm-1": 506, "symmetry": "Bu (⊥ b)", "relative_intensity": 5, "raman_active": false, "kinetic_energy": "O 84%", "motion": "bends PO₄ groups"}, {"frequency_cm-1": 511, "symmetry": "Ag", "relative_intensity": null, "raman_active": true, "kinetic_energy": "O 78%", "motion": "bends PO₄ groups"}, {"frequency_cm-1": 514, "symmetry": "Au (∥ b)", "relative_intensity": 9, "raman_active": false, "kinetic_energy": "O 50%, Cu 22%, P 22%"}, {"frequency_cm-1": 534, "symmetry": "Bu (⊥ b)", "relative_intensity": 0, "raman_active": false, "kinetic_energy": "O 75%, P 21%", "motion": "bends PO₄ groups"}, {"frequency_cm-1": 536, "symmetry": "Bg", "relative_intensity": null, "raman_active": true, "kinetic_energy": "O 73%, P 23%", "motion": "bends PO₄ groups"}, {"frequency_cm-1": 540, "symmetry": "Bg", "relative_intensity": null, "raman_active": true, "kinetic_energy": "O 63%, P 29%", "motion": "bends PO₄ groups"}, {"frequency_cm-1": 560, "symmetry": "Bu (⊥ b)", "relative_intensity": 6, "raman_active": false, "kinetic_energy": "O 82%", "motion": "bends PO₄ groups"}, {"frequency_cm-1": 569, "symmetry": "Ag", "relative_intensity": null, "raman_active": true, "kinetic_energy": "O 78%, P 17%", "motion": "bends PO₄ groups"}, {"frequency_cm-1": 589, "symmetry": "Ag", "relative_intensity": null, "raman_active": true, "kinetic_energy": "O 73%, P 21%", "motion": "bends PO₄ groups"}, {"frequency_cm-1": 592, "symmetry": "Bu (⊥ b)", "relative_intensity": 4, "raman_active": false, "kinetic_energy": "O 79%, P 19%", "motion": "bends PO₄ groups"}, {"frequency_cm-1": 642, "symmetry": "Bu (⊥ b)", "relative_intensity": 7, "raman_active": false, "kinetic_energy": "O 71%, P 22%", "motion": "bends PO₄ groups"}, {"frequency_cm-1": 643, "symmetry": "Ag", "relative_intensity": null, "raman_active": true, "kinetic_energy": "O 73%, P 19%", "motion": "bends PO₄ groups"}, {"frequency_cm-1": 664, "symmetry": "Bu (⊥ b)", "relative_intensity": 2, "raman_active": false, "kinetic_energy": "O 69%, P 20%", "motion": "bends PO₄ groups"}, {"frequency_cm-1": 675, "symmetry": "Ag", "relative_intensity": null, "raman_active": true, "kinetic_energy": "O 69%, P 23%", "motion": "bends PO₄ groups"}, {"frequency_cm-1": 882, "symmetry": "Au (∥ b)", "relative_intensity": 100, "raman_active": false, "kinetic_energy": "O 68%, P 32%", "motion": "stretches P–O antisymmetrically"}, {"frequency_cm-1": 886, "symmetry": "Bg", "relative_intensity": null, "raman_active": true, "kinetic_energy": "O 65%, P 35%", "motion": "stretches P–O antisymmetrically"}, {"frequency_cm-1": 929, "symmetry": "Au (∥ b)", "relative_intensity": 55, "raman_active": false, "kinetic_energy": "O 61%, P 38%", "motion": "stretches P–O antisymmetrically"}, {"frequency_cm-1": 933, "symmetry": "Bg", "relative_intensity": null, "raman_active": true, "kinetic_energy": "O 60%, P 40%", "motion": "stretches P–O antisymmetrically"}, {"frequency_cm-1": 947, "symmetry": "Bu (⊥ b)", "relative_intensity": 8, "raman_active": false, "kinetic_energy": "O 89%", "motion": "stretches P–O"}, {"frequency_cm-1": 951, "symmetry": "Ag", "relative_intensity": null, "raman_active": true, "kinetic_energy": "O 88%", "motion": "stretches P–O"}, {"frequency_cm-1": 969, "symmetry": "Bu (⊥ b)", "relative_intensity": 30, "raman_active": false, "kinetic_energy": "O 77%, P 23%", "motion": "stretches P–O antisymmetrically"}, {"frequency_cm-1": 970, "symmetry": "Ag", "relative_intensity": null, "raman_active": true, "kinetic_energy": "O 72%, P 28%", "motion": "stretches P–O antisymmetrically"}, {"frequency_cm-1": 983, "symmetry": "Bu (⊥ b)", "relative_intensity": 4, "raman_active": false, "kinetic_energy": "O 96%", "motion": "stretches P–O"}, {"frequency_cm-1": 987, "symmetry": "Ag", "relative_intensity": null, "raman_active": true, "kinetic_energy": "O 98%", "motion": "stretches P–O symmetrically"}, {"frequency_cm-1": 1019, "symmetry": "Ag", "relative_intensity": null, "raman_active": true, "kinetic_energy": "O 66%, P 34%", "motion": "stretches P–O antisymmetrically"}, {"frequency_cm-1": 1055, "symmetry": "Bu (⊥ b)", "relative_intensity": 61, "raman_active": false, "kinetic_energy": "O 64%, P 35%", "motion": "stretches P–O antisymmetrically"}, {"frequency_cm-1": 1067, "symmetry": "Ag", "relative_intensity": null, "raman_active": true, "kinetic_energy": "O 66%, P 34%", "motion": "stretches P–O antisymmetrically"}, {"frequency_cm-1": 1118, "symmetry": "Bu (⊥ b)", "relative_intensity": 30, "raman_active": false, "kinetic_energy": "O 62%, P 38%", "motion": "stretches P–O antisymmetrically"}, {"frequency_cm-1": 1147, "symmetry": "Ag", "relative_intensity": null, "raman_active": true, "kinetic_energy": "O 61%, P 39%", "motion": "stretches P–O antisymmetrically"}, {"frequency_cm-1": 1164, "symmetry": "Bu (⊥ b)", "relative_intensity": 6, "raman_active": false, "kinetic_energy": "O 61%, P 38%", "motion": "stretches P–O antisymmetrically"}]}, "ground_state": {"method": "r²SCAN+U", "program": "dft", "energy_above_hull_meV_per_atom": 77, "magnetic_order": "antiferromagnetic", "kind_of_order_is_decided_in_this_method": false}, "notes_on_the_results": {"notes": ["The Born charges, as means over directions and each element's atoms, are 2.48 for Cu, 3.80 for Co, 4.53 for P and −1.92 for O. A line's dipole needn't follow from the mean Born charges, since their principal values run from 1.31 to 4.01 for Cu, from 2.37 to 4.79 for Co, from 2.44 to 6.61 for P and from −4.30 to −0.64 for O."]}, "run_times": {"this_property": ["r²SCAN+U finite-difference Γ-point phonons with their ground state (48 atoms, 75 k-points, spin-polarised): 3.3 h on 16 vCPUs (AMD EPYC).", "r²SCAN+U single point with Berry-phase polarisation, 73 runs (48 atoms, 100 k-points, spin-polarised): 91 s to 6.3 min each on 16 vCPUs, summing to 3.0 h.", "HSE06 single point (48 atoms, 18 k-points, spin-polarised): 44 min on 16 vCPUs (AMD EPYC).", "HSE06 DFPT permittivity and Born charges with their ground state (48 atoms, 18 k-points, further k-points of its own for the field's response, spin-polarised): 1.8 h on 32 vCPUs (Intel Xeon).", "Together these used 169 vCPU-hours."]}}